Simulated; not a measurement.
{"material": "amorphous SiO₂/largely crystalline HfO₂ with an oxide layer of 50% Lu and 50% Mo", "family": "dipole layers between amorphous silica and largely crystalline hafnia", "design": {"dopant": "Lu", "codopant": "Mo", "share": 50}, "added_cations_1e14_per_cm2": {"Lu": 3.63, "Mo": 3.63}, "method": "Learned potentials made this structure. NEP89 quenched the two films, and PET-MAD relaxed them, and then, with every mass set to 25 u, melted the middle of the stack at 5000 K, held it at 3200 K for 4.5 ps, cooled it to 1400 K in 9 ps and then to 100 K, and relaxed it. r²SCAN at 500 eV (PAW, Γ point, dipole correction) then relaxed it for up to 12 steps, towards 0.12 eV/Å. Atoms tagged 0 stayed where the potentials put them, and those tagged 2 moved as one body. The undoped stacks' and crystalline oxides' values were calculated beforehand in the DFT code, with the same PAW files. A threshold shift is the vacuum step of a blank, which is the same stack with a layer of HfO₂, less this stack's.", "check_against_measurements": "This method missed its check: for six elements, differences between mean shifts were 0.32 V off, where 0.25 was allowed and predicting no change gives 0.44. That supports a large change's direction, and not its size. The other quantities are unchecked. No measured shift was compared for Lu. No measured shift was compared for Mo.", "limits": "There is no silicon channel, gate metal or fixed charge, and the layer was put at the interface by hand. The potentials have no explicit long-range electrostatics. PET-MAD's energies favour large dipoles more than r²SCAN's do, so it probably exaggerates differences between layers. The slab's free faces can set its gap. The melt's height is fixed by an assumed volume for each oxide, which the added thickness mostly repeats.", "note": "This is one small glass. Its step scatters from glass to glass by 0.6 to 1.2 V, depending on the layer, so only the mean of many is a prediction. A state's shares are as the DFT code divides it among the atoms, and another division would give other shares.", "zero_of_the_shifts": "The blank only adds HfO₂ to HfO₂, which should shift nothing, yet its vacuum step lies 0.26 ± 0.05 V from that of the stack with no layer, for an unknown cause. So the zero of these shifts is unsure by about that much, and those from the blank were mostly more negative than the measured ones. This layer's mean shift is negative from the blank and positive from the stack with no layer, so the calculation doesn't show which way it moves a threshold.", "threshold_shift_of_all_cells_V": {"mean": -0.122, "standard_error": 0.081, "cells": 127, "mean_from_the_stack_with_no_layer": 0.147}, "r2SCAN": {"vacuum_step_hafnia_less_silica_eV": -0.925, "slab_gap_eV": 1.917, "highest_filled_state_shares": {"Si": 0.02, "O": 0.85, "Hf": 0.01, "Lu": 0.12, "Mo": 0.0}, "lowest_empty_state_shares": {"Si": 0.0, "O": 0.36, "Hf": 0.04, "Lu": 0.01, "Mo": 0.59}, "threshold_shift_V": 0.074, "largest_force_left_eV_per_angstrom": 0.051, "dopants": {"Lu": {"effective_coordination_number": 5.52, "oxygen_bond_angstrom": 2.196, "share_of_its_oxygens_on_Si": 0.16, "share_of_its_oxygens_on_Hf": 0.63}, "Mo": {"effective_coordination_number": 4.56, "oxygen_bond_angstrom": 1.817, "share_of_its_oxygens_on_Si": 0.11, "share_of_its_oxygens_on_Hf": 0.5}}, "Si_O_Si_bridges": 44, "oxygens_on_one_Si": 8, "O_O_bonds": 0}, "structure_from_the_learned_potentials": {"cell_angstrom": [10.5, 10.5, 30.0], "elements": "Si O Si O O O O O O Si O O O O Si Si O Si O Si O O O O Si O Si Si O O Si O O Si Si Si O O O Si O Si O O O Si Si Si Si O O O O O O O O O O O Si Si O O Si O O Si O O O O O O O Hf Hf O O Hf O O O Hf O O Hf O Hf O O Hf O Hf O O Hf Hf O O Hf O O Hf O O O O Hf Hf Hf O O O O O Hf O Hf O O O O O O O O Hf Hf O O O Hf Hf Hf O O O O O O Hf Hf O O O Lu O O O O Lu Mo Lu O O O O O O Lu O O Mo Mo O O O O Mo", "tags": "00010100001101010001111001111001111101100101001000011001000111011110001111212111112121212121211111221211212122221112212222211211122122121222122211111111111111111111111111", "positions_angstrom": [[9.522, 5.212, 6.527], [1.116, 10.161, 7.738], [8.882, 2.516, 6.52], [1.577, 8.397, 9.997], [2.77, 6.05, 5.695], [1.254, 4.98, 17.018], [8.828, 3.955, 5.743], [6.67, 3.954, 9.093], [2.35, 8.626, 5.813], [1.227, 9.735, 6.148], [8.261, 6.897, 12.868], [3.803, 4.975, 14.79], [7.623, 1.512, 6.253], [4.312, 8.52, 9.899], [9.323, 7.994, 6.467], [3.176, 4.518, 9.318], [2.025, 3.406, 5.432], [4.542, 7.228, 8.978], [2.175, 1.933, 7.483], [2.947, 9.27, 10.403], [5.809, 7.997, 12.993], [0.152, 1.31, 9.263], [2.614, 1.765, 13.11], [5.944, 7.46, 8.159], [6.15, 8.318, 6.779], [3.506, 9.412, 11.949], [6.97, 7.249, 13.891], [10.466, 8.21, 9.514], [2.7, 0.283, 9.733], [8.635, 5.38, 7.895], [1.447, 2.0, 6.026], [6.128, 10.349, 11.958], [6.014, 2.239, 10.985], [7.312, 2.48, 14.548], [5.34, 4.729, 15.105], [0.235, 4.248, 10.936], [1.71, 0.561, 5.305], [4.122, 3.22, 9.592], [7.598, 1.809, 13.066], [3.375, 7.465, 6.263], [9.518, 6.581, 5.685], [7.022, 1.192, 11.7], [7.717, 8.217, 6.359], [4.127, 5.822, 9.7], [3.365, 7.484, 7.888], [2.111, 4.739, 6.408], [9.719, 6.779, 12.122], [8.258, 4.146, 8.87], [6.875, 0.624, 7.42], [3.033, 4.495, 7.704], [9.944, 7.774, 7.973], [8.29, 1.054, 10.666], [0.387, 2.85, 11.798], [5.924, 9.937, 6.872], [8.842, 2.826, 8.118], [9.745, 9.55, 9.982], [4.935, 7.755, 5.808], [0.576, 4.932, 6.907], [10.242, 9.147, 5.779], [10.468, 5.328, 12.134], [9.198, 0.457, 9.459], [5.666, 2.71, 9.496], [5.98, 1.523, 8.412], [9.793, 7.128, 10.537], [5.001, 9.419, 12.719], [9.314, 4.226, 10.129], [4.6, 9.999, 14.164], [1.67, 0.915, 8.635], [10.326, 1.927, 6.148], [8.086, 10.448, 8.265], [1.685, 4.459, 10.092], [0.267, 7.763, 12.962], [8.421, 1.241, 20.959], [3.31, 6.502, 18.84], [1.443, 4.744, 24.69], [1.412, 10.373, 19.452], [8.448, 6.189, 23.16], [3.149, 1.154, 19.13], [1.468, 8.972, 20.909], [10.227, 7.827, 20.599], [4.804, 9.871, 17.223], [7.307, 8.748, 18.555], [6.691, 2.353, 22.684], [10.22, 2.555, 20.558], [1.436, 2.301, 24.628], [8.317, 5.657, 17.368], [3.192, 3.596, 24.267], [8.966, 0.262, 17.102], [6.693, 3.603, 24.271], [1.416, 1.208, 21.051], [4.946, 9.995, 24.687], [3.229, 2.674, 20.463], [10.19, 7.596, 22.669], [3.222, 7.702, 20.569], [8.487, 3.846, 20.872], [1.418, 3.664, 20.544], [8.528, 10.354, 19.276], [4.817, 10.499, 19.205], [6.696, 10.323, 22.874], [8.449, 10.001, 24.685], [6.668, 2.487, 20.515], [3.196, 5.067, 22.875], [7.435, 8.063, 15.23], [6.715, 7.774, 20.57], [10.193, 10.322, 22.863], [10.243, 9.139, 19.058], [3.191, 2.346, 22.679], [3.521, 1.861, 15.982], [4.946, 0.938, 23.165], [10.196, 8.85, 24.253], [1.444, 0.935, 23.152], [10.185, 2.35, 22.673], [5.311, 6.953, 17.22], [4.948, 1.272, 20.99], [1.507, 6.486, 20.953], [8.444, 2.308, 24.636], [4.946, 6.186, 23.164], [8.398, 6.376, 21.022], [3.198, 8.848, 24.257], [6.706, 7.601, 22.678], [3.2, 7.595, 22.674], [3.198, 10.319, 22.866], [4.94, 4.747, 24.695], [8.414, 8.972, 20.834], [4.935, 6.533, 21.029], [1.446, 7.553, 24.623], [3.053, 9.082, 18.969], [7.203, 7.352, 17.105], [4.946, 0.654, 15.69], [8.456, 7.557, 24.635], [6.695, 5.074, 22.881], [6.793, 6.273, 19.184], [8.444, 0.942, 23.158], [1.445, 6.181, 23.156], [5.004, 5.051, 18.685], [4.939, 2.304, 24.641], [10.116, 6.338, 15.304], [4.951, 7.554, 24.633], [8.445, 4.752, 24.692], [10.195, 5.068, 22.871], [9.756, 3.892, 18.774], [6.701, 8.851, 24.263], [10.192, 3.597, 24.263], [1.447, 9.995, 24.678], [9.978, 6.321, 19.218], [6.37, 5.911, 14.617], [9.805, 4.373, 16.407], [5.091, 9.005, 20.484], [6.655, 0.952, 19.083], [10.232, 1.141, 19.166], [10.199, 9.118, 15.454], [2.876, 3.814, 16.299], [1.058, 2.286, 13.446], [3.548, 8.034, 17.172], [5.201, 4.405, 16.772], [7.002, 3.886, 18.935], [3.267, 3.893, 18.644], [5.007, 3.757, 20.416], [6.786, 1.283, 15.514], [2.125, 7.776, 15.518], [1.463, 5.208, 19.062], [8.603, 3.244, 15.086], [1.33, 10.36, 17.196], [0.499, 7.736, 14.812], [8.44, 5.1, 19.442], [1.201, 3.595, 14.576], [0.307, 2.32, 16.71], [5.971, 3.41, 14.392], [0.216, 0.947, 14.416], [10.5, 0.65, 16.353]]}, "structure_after_r2SCAN": {"cell_angstrom": [10.5, 10.5, 30.0], "elements": "Si O Si O O O O O O Si O O O O Si Si O Si O Si O O O O Si O Si Si O O Si O O Si Si Si O O O Si O Si O O O Si Si Si Si O O O O O O O O O O O Si Si O O Si O O Si O O O O O O O Hf Hf O O Hf O O O Hf O O Hf O Hf O O Hf O Hf O O Hf Hf O O Hf O O Hf O O O O Hf Hf Hf O O O O O Hf O Hf O O O O O O O O Hf Hf O O O Hf Hf Hf O O O O O O Hf Hf O O O Lu O O O O Lu Mo Lu O O O O O O Lu O O Mo Mo O O O O Mo", "tags": "00010100001101010001111001111001111101100101001000011001000111011110001111212111112121212121211111221211212122221112212222211211122122121222122211111111111111111111111111", "positions_angstrom": [[9.522, 5.212, 6.527], [1.116, 10.161, 7.738], [8.882, 2.516, 6.52], [1.614, 8.424, 9.941], [2.77, 6.05, 5.695], [1.433, 5.154, 16.628], [8.828, 3.955, 5.743], [6.67, 3.954, 9.093], [2.35, 8.626, 5.813], [1.227, 9.735, 6.148], [8.355, 6.986, 12.638], [4.033, 5.1, 14.409], [7.623, 1.512, 6.253], [4.333, 8.544, 9.864], [9.323, 7.994, 6.467], [3.194, 4.529, 9.309], [2.025, 3.406, 5.432], [4.542, 7.228, 8.978], [2.175, 1.933, 7.483], [2.965, 9.288, 10.364], [5.855, 7.986, 12.76], [0.159, 1.303, 9.243], [2.868, 1.781, 12.686], [5.944, 7.46, 8.159], [6.15, 8.318, 6.779], [3.509, 9.41, 11.908], [7.096, 7.378, 13.645], [10.513, 8.228, 9.467], [2.724, 0.301, 9.711], [8.635, 5.38, 7.895], [1.447, 2.0, 6.026], [6.146, 10.326, 11.74], [6.036, 2.268, 10.981], [7.488, 2.589, 14.364], [5.549, 4.859, 14.804], [0.261, 4.279, 10.871], [1.71, 0.561, 5.305], [4.126, 3.223, 9.58], [7.646, 1.68, 13.003], [3.375, 7.465, 6.263], [9.518, 6.581, 5.685], [7.046, 1.176, 11.614], [7.717, 8.217, 6.359], [4.142, 5.827, 9.698], [3.365, 7.484, 7.888], [2.111, 4.739, 6.408], [9.833, 6.808, 11.995], [8.258, 4.146, 8.87], [6.875, 0.624, 7.42], [3.033, 4.495, 7.704], [9.944, 7.774, 7.973], [8.314, 1.09, 10.597], [0.46, 2.838, 11.629], [5.924, 9.937, 6.872], [8.842, 2.826, 8.118], [9.76, 9.541, 9.977], [4.935, 7.755, 5.808], [0.576, 4.932, 6.907], [10.242, 9.147, 5.779], [10.532, 5.339, 12.092], [9.215, 0.445, 9.432], [5.668, 2.716, 9.493], [5.98, 1.523, 8.412], [9.898, 7.068, 10.408], [5.055, 9.414, 12.554], [9.317, 4.246, 10.117], [4.777, 10.006, 14.017], [1.67, 0.915, 8.635], [10.326, 1.927, 6.148], [8.086, 10.448, 8.265], [1.699, 4.513, 10.039], [0.383, 7.859, 12.736], [8.635, 1.509, 20.552], [3.49, 6.735, 18.452], [1.647, 5.027, 24.292], [1.623, 10.6, 19.077], [8.652, 6.472, 22.762], [3.349, 1.387, 18.743], [1.663, 9.222, 20.538], [10.428, 8.072, 20.2], [5.007, 10.088, 16.916], [7.5, 8.955, 18.189], [6.895, 2.637, 22.286], [10.413, 2.807, 20.141], [1.641, 2.584, 24.229], [8.488, 5.833, 17.045], [3.396, 3.88, 23.868], [9.142, 0.465, 16.736], [6.897, 3.887, 23.872], [1.63, 1.468, 20.649], [5.15, 10.278, 24.288], [3.405, 2.906, 20.08], [10.394, 7.879, 22.271], [3.42, 7.935, 20.18], [8.675, 4.11, 20.496], [1.609, 3.916, 20.173], [8.721, 10.592, 18.885], [5.016, 10.74, 18.872], [6.9, 10.606, 22.475], [8.653, 10.284, 24.286], [6.87, 2.741, 20.118], [3.4, 5.351, 22.476], [7.581, 8.296, 14.895], [6.919, 8.043, 20.178], [10.397, 10.606, 22.465], [10.442, 9.364, 18.671], [3.395, 2.63, 22.28], [3.616, 2.004, 15.598], [5.15, 1.221, 22.766], [10.4, 9.133, 23.854], [1.648, 1.218, 22.754], [10.389, 2.633, 22.274], [5.5, 7.146, 16.872], [5.136, 1.526, 20.608], [1.705, 6.737, 20.56], [8.648, 2.591, 24.238], [5.15, 6.469, 22.765], [8.601, 6.646, 20.629], [3.402, 9.132, 23.858], [6.91, 7.885, 22.28], [3.404, 7.878, 22.276], [3.402, 10.602, 22.468], [5.144, 5.03, 24.296], [8.616, 9.241, 20.456], [5.137, 6.777, 20.621], [1.65, 7.836, 24.224], [3.264, 9.315, 18.622], [7.39, 7.529, 16.757], [5.09, 0.841, 15.398], [8.66, 7.841, 24.237], [6.899, 5.357, 22.483], [6.998, 6.502, 18.825], [8.648, 1.225, 22.76], [1.649, 6.464, 22.758], [5.202, 5.25, 18.347], [5.143, 2.587, 24.242], [10.219, 6.454, 15.019], [5.155, 7.837, 24.235], [8.649, 5.035, 24.293], [10.399, 5.351, 22.472], [9.963, 4.107, 18.42], [6.905, 9.134, 23.864], [10.396, 3.881, 23.864], [1.651, 10.278, 24.279], [10.174, 6.553, 18.828], [6.605, 6.06, 14.464], [9.974, 4.5, 16.131], [5.29, 9.25, 20.138], [6.851, 1.175, 18.724], [10.448, 1.364, 18.758], [10.349, 9.219, 15.247], [3.068, 3.986, 15.948], [1.344, 2.3, 13.164], [3.749, 8.263, 16.806], [5.38, 4.543, 16.447], [7.17, 4.112, 18.578], [3.455, 4.111, 18.278], [5.181, 3.997, 20.065], [6.89, 1.581, 15.48], [2.293, 7.867, 15.212], [1.649, 5.438, 18.678], [8.846, 3.311, 14.763], [1.567, 10.502, 16.857], [0.64, 7.848, 14.578], [8.623, 5.368, 19.093], [1.538, 3.675, 14.186], [0.544, 2.487, 16.347], [6.226, 3.586, 14.058], [0.503, 0.966, 14.139], [10.72, 0.807, 16.053]]}, "run_times": ["melt and quench of 2 cells with the learned potential PET-MAD, 64 runs (170 atoms): 2,502 to 6,261 s each on 4 vCPUs (AMD EPYC, Intel Xeon).", "r²SCAN relaxation, 128 runs (170 atoms): 121 to 1,230 s each on 16 vCPUs (AMD EPYC, Intel Xeon).", "HSE06 single point, 4 runs (170 atoms): 420 to 879 s each on 16 vCPUs (AMD EPYC)."]}